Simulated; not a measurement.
{"series": "TiCl4* → TiCl3* + Cl*, on the clean faces of conductors", "what_changes": "the face", "about": "These values are gathered from the members' own records, and the series may have further members that aren't given here. A pair of members is compared in the methods that have both. The methods disagree on it if two put it in opposite orders, each by more than any stated margin, and it's otherwise too close to tell if one is within that margin. Signs are counted likewise. A percentage is null where the mean size is within the margin. Agreement between methods doesn't show that they're right.", "quantities": [{"quantity": "the reaction's energy, in eV", "methods_and_checks": ["Plane-wave PAW DFT. rev-vdW-DF2 made the structures and vibrations, from starts that learned potentials proposed, and r²SCAN+rVV10, optB88-vdW and RPBE are single points on those structures. optB88-vdW is close kin to rev-vdW-DF2, so their agreement shows little, and RPBE has no dispersion, so it binds large fragments too weakly. A star marks what is adsorbed. Each fragment is alone in its cell on a clean face, where a film that grows is crowded and rough. Energies are electronic, with no zero-point energy unless they say so. Against 9 binding energies of H, O and small molecules on Ru, Rh and Ir, derived from measurements, the mean absolute error was 0.33 eV (29% of the mean size) in rev-vdW-DF2, 0.49 (43%) in r²SCAN+rVV10, 0.33 (29%) in optB88-vdW and 0.29 (25%) in RPBE. In rev-vdW-DF2, all of them were too strong. RPBE's error is mostly that of NH₃ and two alkanes, which it binds too weakly or not at all. In rev-vdW-DF2, 7 differences between them of over 0.2 eV (0.61 on average) were 25% off, and 100% had the right sign. So rev-vdW-DF2 missed our pass mark (0.2 eV and 25%, with differences under 50% off and 85% right in sign). Trends between faces are barely tested. No measured case had a halogen, a precursor or a large ligand, or was on Mo or a compound. In all 26 whole reactions that were checked against tabulated enthalpies (of metal halides, carbonyls and RuO₄), all four methods put the way from the gaseous precursor to the film too far uphill, by a mean 1.6 to 1.9 eV a molecule (47% to 57% of the mean size). Their spread doesn't show this error, and how it's shared among the steps is unknown."], "members": [{"member": "Al₃Ti(110)", "note": "TiCl3* has a moment in r²SCAN+rVV10 that differs from rev-vdW-DF2's by over 2 μB, so that energy may include the slab's own magnetism.", "rev-vdW-DF2": 0.41, "r²SCAN+rVV10": 0.31, "optB88-vdW": 0.4, "RPBE": 0.24}, {"member": "C49-TiSi₂(021)", "note": "TiCl4* is taken as it lands from the gas, with no full bond from its Ti to the slab. A form with one may be much lower, and may be the one in which it lands on another face. TiCl3* moves an atom of the slab by 1.33 Å, so it doesn't simply lie on the face as that was cut.", "rev-vdW-DF2": -1.39, "r²SCAN+rVV10": -1.55, "optB88-vdW": -1.29, "RPBE": -0.34}, {"member": "C54-TiSi₂(111)", "rev-vdW-DF2": -0.07, "r²SCAN+rVV10": -0.07, "optB88-vdW": -0.09, "RPBE": -0.4}, {"member": "C54-TiSi₂(131)", "rev-vdW-DF2": -1.0, "r²SCAN+rVV10": -1.05, "optB88-vdW": -1.11, "RPBE": -1.45}, {"member": "TiN(100)", "rev-vdW-DF2": 0.96, "r²SCAN+rVV10": 0.88, "optB88-vdW": 0.92, "RPBE": 0.67}, {"member": "TiSi(210)", "rev-vdW-DF2": -0.14, "r²SCAN+rVV10": -0.16, "optB88-vdW": -0.16, "RPBE": -0.27}, {"member": "Ti₅Si₃(0001)", "note": "TiCl4* has no spin in r²SCAN+rVV10, which would make the slab a stronger magnet. Its energy includes rev-vdW-DF2's change with spin less the clean slab's, of -0.01 eV. TiCl4* had the program's warning on its electronic state: unconfirmed state. TiCl3* has no spin in r²SCAN+rVV10, which would make the slab a stronger magnet. Its energy includes rev-vdW-DF2's change with spin less the clean slab's, of -0.03 eV. TiCl3* had the program's warning on its electronic state: changed order, unconfirmed state. Cl* has no spin in r²SCAN+rVV10, which would make the slab a stronger magnet. Its energy includes rev-vdW-DF2's change with spin less the clean slab's, of -0.03 eV. Cl* had the program's warning on its electronic state: unconfirmed state.", "rev-vdW-DF2": -2.29, "r²SCAN+rVV10": -2.37, "optB88-vdW": -2.17, "RPBE": -1.97}, {"member": "γ-TiAl(110)", "note": "TiCl3* has a moment, but r²SCAN+rVV10 would make the whole slab a magnet. So that method ran without spin, and its energy includes rev-vdW-DF2's change with spin, of -0.01 eV. TiCl3* has a moment in RPBE that differs from rev-vdW-DF2's by over 2 μB, so that energy may include the slab's own magnetism.", "rev-vdW-DF2": 0.47, "r²SCAN+rVV10": 0.56, "optB88-vdW": 0.48, "RPBE": 0.31}], "agreement": {"margin": 0.05, "all methods but RPBE": {"on_each_member's_sign": {"agree": 8, "disagree": 0}, "on_each_pair's_order": {"agree": 28, "disagree": 0}}, "all methods": {"on_each_member's_sign": {"agree": 8, "disagree": 0}, "on_each_pair's_order": {"agree": 25, "disagree": 3}}, "r²SCAN+rVV10 against rev-vdW-DF2": {"on_each_member's_sign": {"agree": 8, "disagree": 0}, "on_each_pair's_order": {"agree": 28, "disagree": 0}, "mean_difference": -0.05, "mean_absolute_difference_as_percent_of_the_mean_size": 8.6, "mean_absolute_difference_in_changes_between_members_as_percent_of_their_mean_size": 6.8}, "optB88-vdW against rev-vdW-DF2": {"on_each_member's_sign": {"agree": 8, "disagree": 0}, "on_each_pair's_order": {"agree": 28, "disagree": 0}, "mean_difference": 0.00375, "mean_absolute_difference_as_percent_of_the_mean_size": 6.4, "mean_absolute_difference_in_changes_between_members_as_percent_of_their_mean_size": 6.6}, "RPBE against rev-vdW-DF2": {"on_each_member's_sign": {"agree": 8, "disagree": 0}, "on_each_pair's_order": {"agree": 25, "disagree": 3}, "mean_difference": -0.02, "mean_absolute_difference_as_percent_of_the_mean_size": 43.1, "mean_absolute_difference_in_changes_between_members_as_percent_of_their_mean_size": 39.2}}}, {"quantity": "the barrier, as the rise from the reactants to the highest of them, the top and the products, in eV", "methods_and_checks": ["Plane-wave PAW DFT. rev-vdW-DF2 made the structures and vibrations, from starts that learned potentials proposed, and r²SCAN+rVV10, optB88-vdW and RPBE are single points on those structures. optB88-vdW is close kin to rev-vdW-DF2, so their agreement shows little, and RPBE has no dispersion, so it binds large fragments too weakly. A star marks what is adsorbed. Each fragment is alone in its cell on a clean face, where a film that grows is crowded and rough. Energies are electronic, with no zero-point energy unless they say so. Against 15 barriers of small molecules on Ru, Rh, Ir and NiAl, derived from measurements (three are those of functionals that match molecular beams, one of them RPBE), the mean absolute error was 0.41 eV (46% of the mean size) in rev-vdW-DF2, 0.50 (55%) in r²SCAN+rVV10, 0.35 (39%) in optB88-vdW and 0.16 (18%) in RPBE. On average rev-vdW-DF2 put the 7 from the gas 0.56 eV (77%) too low, the 5 splittings on the surface 0.29 eV (31%) too low and the 3 recombinations 0.28 eV (22%) too high. In rev-vdW-DF2, 29 differences between them of over 0.2 eV (0.87 on average) were 58% off, and 86% had the right sign. So rev-vdW-DF2 missed our pass mark (0.2 eV and 25%, with differences under 50% off and 85% right in sign). RPBE met it. Trends between faces are barely tested. No measured case had a halogen, a precursor or a large ligand, or was on Mo or a silicide. In all 26 whole reactions that were checked against tabulated enthalpies (of metal halides, carbonyls and RuO₄), all four methods put the way from the gaseous precursor to the film too far uphill, by a mean 1.6 to 1.9 eV a molecule (47% to 57% of the mean size). Their spread doesn't show this error, and how it's shared among the steps is unknown."], "members": [{"member": "Al₃Ti(110)", "note": "TiCl3* has a moment in r²SCAN+rVV10 that differs from rev-vdW-DF2's by over 2 μB, so that energy may include the slab's own magnetism. The top has a moment in r²SCAN+rVV10 that differs from rev-vdW-DF2's by over 2 μB, so that energy may include the slab's own magnetism.", "rev-vdW-DF2": 0.56, "r²SCAN+rVV10": 0.51, "optB88-vdW": 0.54, "RPBE": 0.4}, {"member": "C49-TiSi₂(021)", "note": "TiCl4* is taken as it lands from the gas, with no full bond from its Ti to the slab. A form with one may be much lower, and may be the one in which it lands on another face. TiCl3* moves an atom of the slab by 1.33 Å, so it doesn't simply lie on the face as that was cut. ", "rev-vdW-DF2": 0.0, "r²SCAN+rVV10": 0.0, "optB88-vdW": 0.02, "RPBE": 0.54}, {"member": "C54-TiSi₂(111)", "rev-vdW-DF2": 0.25, "r²SCAN+rVV10": 0.24, "optB88-vdW": 0.21, "RPBE": 0.0}, {"member": "C54-TiSi₂(131)", "note": "On a rigid slab the saddle has no imaginary mode, so its lowest one is left out of the rates. On PET-MAD the molecule broke as it landed in 62 of 112 tries, so it probably also has a faster way to split than this one.", "rev-vdW-DF2": 0.14, "r²SCAN+rVV10": 0.19, "optB88-vdW": 0.08, "RPBE": 0.0}, {"member": "TiN(100)", "rev-vdW-DF2": 1.23, "r²SCAN+rVV10": 1.3, "optB88-vdW": 1.2, "RPBE": 1.13}, {"member": "TiSi(210)", "rev-vdW-DF2": 0.29, "r²SCAN+rVV10": 0.28, "optB88-vdW": 0.26, "RPBE": 0.31}, {"member": "Ti₅Si₃(0001)", "note": "TiCl4* has no spin in r²SCAN+rVV10, which would make the slab a stronger magnet. Its energy includes rev-vdW-DF2's change with spin less the clean slab's, of -0.01 eV. TiCl4* had the program's warning on its electronic state: unconfirmed state. TiCl3* has no spin in r²SCAN+rVV10, which would make the slab a stronger magnet. Its energy includes rev-vdW-DF2's change with spin less the clean slab's, of -0.03 eV. TiCl3* had the program's warning on its electronic state: changed order, unconfirmed state. Cl* has no spin in r²SCAN+rVV10, which would make the slab a stronger magnet. Its energy includes rev-vdW-DF2's change with spin less the clean slab's, of -0.03 eV. Cl* had the program's warning on its electronic state: unconfirmed state. The top has no spin in r²SCAN+rVV10, which would make the slab a stronger magnet. Its energy includes rev-vdW-DF2's change with spin less the clean slab's, of -0.02 eV. The top had the program's warning on its electronic state: unconfirmed state. On PET-MAD the molecule broke as it landed in 53 of 112 tries, so it probably also has a faster way to split than this one.", "rev-vdW-DF2": 0.05, "r²SCAN+rVV10": 0.09, "optB88-vdW": 0.1, "RPBE": 0.12}, {"member": "γ-TiAl(110)", "note": "TiCl3* has a moment, but r²SCAN+rVV10 would make the whole slab a magnet. So that method ran without spin, and its energy includes rev-vdW-DF2's change with spin, of -0.01 eV. TiCl3* has a moment in RPBE that differs from rev-vdW-DF2's by over 2 μB, so that energy may include the slab's own magnetism.", "rev-vdW-DF2": 0.58, "r²SCAN+rVV10": 0.66, "optB88-vdW": 0.57, "RPBE": 0.47}], "agreement": {"margin": 0.05, "all methods but RPBE": {"on_each_member's_sign": {"agree": 6, "disagree": 0, "too_close_to_tell": 2}, "on_each_pair's_order": {"agree": 23, "disagree": 0, "too_close_to_tell": 5}}, "all methods": {"on_each_member's_sign": {"agree": 4, "disagree": 0, "too_close_to_tell": 4}, "on_each_pair's_order": {"agree": 17, "disagree": 8, "too_close_to_tell": 3}}, "r²SCAN+rVV10 against rev-vdW-DF2": {"on_each_member's_sign": {"agree": 6, "disagree": 0, "too_close_to_tell": 2}, "on_each_pair's_order": {"agree": 24, "disagree": 0, "too_close_to_tell": 4}, "mean_difference": 0.0213, "mean_absolute_difference_as_percent_of_the_mean_size": 10.0, "mean_absolute_difference_in_changes_between_members_as_percent_of_their_mean_size": 12.2}, "optB88-vdW against rev-vdW-DF2": {"on_each_member's_sign": {"agree": 6, "disagree": 0, "too_close_to_tell": 2}, "on_each_pair's_order": {"agree": 24, "disagree": 0, "too_close_to_tell": 4}, "mean_difference": -0.015, "mean_absolute_difference_as_percent_of_the_mean_size": 8.4, "mean_absolute_difference_in_changes_between_members_as_percent_of_their_mean_size": 9.1}, "RPBE against rev-vdW-DF2": {"on_each_member's_sign": {"agree": 4, "disagree": 0, "too_close_to_tell": 4}, "on_each_pair's_order": {"agree": 17, "disagree": 7, "too_close_to_tell": 4}, "mean_difference": -0.0163, "mean_absolute_difference_as_percent_of_the_mean_size": 44.8, "mean_absolute_difference_in_changes_between_members_as_percent_of_their_mean_size": 57.1}}}]}